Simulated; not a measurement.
{"formula": "MgWTe3O12", "space_group": "P2", "property": "infrared spectrum", "method": {"name": "r²SCAN, from the harmonic vibrations at Γ and the Born charges", "program": "dft", "known_error": "In our tests of r²SCAN on 200 measured infrared and Raman lines of 41 crystals, half of the frequencies were within 1.6% and nine in ten within 7%, soft ones worst, but no intensity was compared with a measurement."}, "notes": ["By symmetry, the optical modes are 22A + 26B, seen in both Raman and infrared spectra.", "Only a few kinds of bond are examined in naming a mode's motion, so it may also stretch others.", "The lines are at their harmonic, transverse frequencies, and a negative one is imaginary. Stability away from Γ wasn't calculated. Intensities are areas, averaged over directions and for a mole of the formula as it's written. A relative one has the largest as 100. Brackets give the direction of the field that is absorbed. Only the main shares of the kinetic energy are given.", "The values leave out spin–orbit coupling.", "The remaining notes are on the crystal's structure and ground state.", "The gap in r²SCAN is typically 20 to 30% too narrow, by our tests."], "caution": "Some of these results are doubtful; see the notes after them.", "structure": {"cell": {"a": 5.155, "b": 8.634, "c": 5.193, "beta": 92.36}, "sites": [["Mg", "1a", 0, -0.0049, 0], ["W", "1c", 0.5, 0.6981, 0], ["Te", "1a", 0, 0.3967, 0], ["Te", "1b", 0, 0.2139, 0.5], ["Te", "1d", 0.5, 0.8968, 0.5], ["O", "2e", 0.1889, 0.3797, 0.6889], ["O", "2e", 0.1889, 0.0603, 0.6823], ["O", "2e", 0.2059, 0.2313, 0.1878], ["O", "2e", 0.2538, 0.5462, 0.1042], ["O", "2e", 0.2803, 0.8558, 0.1512], ["O", "2e", 0.3141, 0.731, 0.6826]], "relaxed_in": "r²SCAN", "starting_structure": "a calculated one from the Materials Project"}, "values": {"infrared_active_lines": 48, "strongest_line_cm-1": null, "as_calculated_for_the_unstable_structure": {"strongest_line_cm-1": 341, "its_intensity_km_per_mol": 2760, "total_intensity_km_per_mol": 19171, "highest_polar_longitudinal_frequency_cm-1": 893, "lines": [{"frequency_cm-1": -145, "symmetry": "B (⊥ b)", "relative_intensity": 46, "raman_active": true, "kinetic_energy": "O 66%, W 20%"}, {"frequency_cm-1": 56, "symmetry": "B (⊥ b)", "relative_intensity": 4, "raman_active": true, "kinetic_energy": "Te 47%, O 33%, W 18%"}, {"frequency_cm-1": 64, "symmetry": "B (⊥ b)", "relative_intensity": 6, "raman_active": true, "kinetic_energy": "Te 43%, O 41%, W 15%"}, {"frequency_cm-1": 73, "symmetry": "B (⊥ b)", "relative_intensity": 10, "raman_active": true, "kinetic_energy": "Te 73%, O 25%"}, {"frequency_cm-1": 137, "symmetry": "A (∥ b)", "relative_intensity": 0, "raman_active": true, "kinetic_energy": "Te 65%, O 22%"}, {"frequency_cm-1": 150, "symmetry": "B (⊥ b)", "relative_intensity": 0, "raman_active": true, "kinetic_energy": "O 84%"}, {"frequency_cm-1": 159, "symmetry": "A (∥ b)", "relative_intensity": 20, "raman_active": true, "kinetic_energy": "W 34%, O 28%, Te 25%"}, {"frequency_cm-1": 161, "symmetry": "B (⊥ b)", "relative_intensity": 38, "raman_active": true, "kinetic_energy": "O 64%, Te 19%"}, {"frequency_cm-1": 187, "symmetry": "B (⊥ b)", "relative_intensity": 0, "raman_active": true, "kinetic_energy": "Te 54%, O 31%"}, {"frequency_cm-1": 206, "symmetry": "B (⊥ b)", "relative_intensity": 4, "raman_active": true, "kinetic_energy": "O 49%, Te 31%"}, {"frequency_cm-1": 210, "symmetry": "A (∥ b)", "relative_intensity": 22, "raman_active": true, "kinetic_energy": "O 54%, Te 19%, Mg 15%"}, {"frequency_cm-1": 214, "symmetry": "B (⊥ b)", "relative_intensity": 11, "raman_active": true, "kinetic_energy": "O 78%"}, {"frequency_cm-1": 237, "symmetry": "A (∥ b)", "relative_intensity": 7, "raman_active": true, "kinetic_energy": "Te 53%, O 38%"}, {"frequency_cm-1": 247, "symmetry": "B (⊥ b)", "relative_intensity": 10, "raman_active": true, "kinetic_energy": "O 55%, Mg 26%"}, {"frequency_cm-1": 262, "symmetry": "A (∥ b)", "relative_intensity": 0, "raman_active": true, "kinetic_energy": "O 81%"}, {"frequency_cm-1": 266, "symmetry": "B (⊥ b)", "relative_intensity": 2, "raman_active": true, "kinetic_energy": "O 71%"}, {"frequency_cm-1": 292, "symmetry": "B (⊥ b)", "relative_intensity": 5, "raman_active": true, "kinetic_energy": "O 44%, Te 40%"}, {"frequency_cm-1": 308, "symmetry": "A (∥ b)", "relative_intensity": 32, "raman_active": true, "kinetic_energy": "O 68%, Te 26%"}, {"frequency_cm-1": 314, "symmetry": "A (∥ b)", "relative_intensity": 0, "raman_active": true, "kinetic_energy": "O 56%, Mg 39%"}, {"frequency_cm-1": 329, "symmetry": "B (⊥ b)", "relative_intensity": 4, "raman_active": true, "kinetic_energy": "Mg 43%, O 35%"}, {"frequency_cm-1": 335, "symmetry": "A (∥ b)", "relative_intensity": 4, "raman_active": true, "kinetic_energy": "O 89%"}, {"frequency_cm-1": 341, "symmetry": "B (⊥ b)", "relative_intensity": 100, "raman_active": true, "kinetic_energy": "O 70%, Te 24%"}, {"frequency_cm-1": 367, "symmetry": "A (∥ b)", "relative_intensity": 0, "raman_active": true, "kinetic_energy": "O 93%"}, {"frequency_cm-1": 374, "symmetry": "A (∥ b)", "relative_intensity": 0, "raman_active": true, "kinetic_energy": "O 98%"}, {"frequency_cm-1": 383, "symmetry": "B (⊥ b)", "relative_intensity": 6, "raman_active": true, "kinetic_energy": "O 79%"}, {"frequency_cm-1": 398, "symmetry": "B (⊥ b)", "relative_intensity": 44, "raman_active": true, "kinetic_energy": "Mg 44%, O 31%, Te 23%"}, {"frequency_cm-1": 407, "symmetry": "A (∥ b)", "relative_intensity": 1, "raman_active": true, "kinetic_energy": "O 90%"}, {"frequency_cm-1": 433, "symmetry": "B (⊥ b)", "relative_intensity": 4, "raman_active": true, "kinetic_energy": "O 70%, Te 17%"}, {"frequency_cm-1": 453, "symmetry": "A (∥ b)", "relative_intensity": 1, "raman_active": true, "kinetic_energy": "O 99%"}, {"frequency_cm-1": 476, "symmetry": "B (⊥ b)", "relative_intensity": 2, "raman_active": true, "kinetic_energy": "O 92%", "motion": "stretches Te–O"}, {"frequency_cm-1": 499, "symmetry": "A (∥ b)", "relative_intensity": 45, "raman_active": true, "kinetic_energy": "O 93%", "motion": "stretches Te–O"}, {"frequency_cm-1": 502, "symmetry": "A (∥ b)", "relative_intensity": 12, "raman_active": true, "kinetic_energy": "O 96%", "motion": "stretches Te–O"}, {"frequency_cm-1": 529, "symmetry": "B (⊥ b)", "relative_intensity": 3, "raman_active": true, "kinetic_energy": "O 93%", "motion": "stretches Te–O"}, {"frequency_cm-1": 548, "symmetry": "A (∥ b)", "relative_intensity": 16, "raman_active": true, "kinetic_energy": "O 97%", "motion": "stretches Te–O"}, {"frequency_cm-1": 556, "symmetry": "B (⊥ b)", "relative_intensity": 62, "raman_active": true, "kinetic_energy": "O 88%", "motion": "stretches W–O and Te–O"}, {"frequency_cm-1": 568, "symmetry": "B (⊥ b)", "relative_intensity": 0, "raman_active": true, "kinetic_energy": "O 95%", "motion": "stretches Te–O"}, {"frequency_cm-1": 583, "symmetry": "A (∥ b)", "relative_intensity": 10, "raman_active": true, "kinetic_energy": "O 94%", "motion": "stretches Te–O"}, {"frequency_cm-1": 594, "symmetry": "B (⊥ b)", "relative_intensity": 22, "raman_active": true, "kinetic_energy": "O 80%, Te 19%", "motion": "stretches Te–O"}, {"frequency_cm-1": 621, "symmetry": "A (∥ b)", "relative_intensity": 30, "raman_active": true, "kinetic_energy": "O 95%", "motion": "stretches Te–O and W–O"}, {"frequency_cm-1": 642, "symmetry": "A (∥ b)", "relative_intensity": 0, "raman_active": true, "kinetic_energy": "O 99%", "motion": "stretches Te–O"}, {"frequency_cm-1": 650, "symmetry": "B (⊥ b)", "relative_intensity": 26, "raman_active": true, "kinetic_energy": "O 92%", "motion": "stretches Te–O"}, {"frequency_cm-1": 651, "symmetry": "A (∥ b)", "relative_intensity": 3, "raman_active": true, "kinetic_energy": "O 98%", "motion": "stretches Te–O"}, {"frequency_cm-1": 664, "symmetry": "B (⊥ b)", "relative_intensity": 18, "raman_active": true, "kinetic_energy": "O 96%"}, {"frequency_cm-1": 667, "symmetry": "B (⊥ b)", "relative_intensity": 16, "raman_active": true, "kinetic_energy": "O 94%", "motion": "stretches Te–O"}, {"frequency_cm-1": 689, "symmetry": "B (⊥ b)", "relative_intensity": 11, "raman_active": true, "kinetic_energy": "O 96%", "motion": "stretches Te–O"}, {"frequency_cm-1": 714, "symmetry": "A (∥ b)", "relative_intensity": 17, "raman_active": true, "kinetic_energy": "O 98%", "motion": "stretches Te–O"}, {"frequency_cm-1": 760, "symmetry": "A (∥ b)", "relative_intensity": 1, "raman_active": true, "kinetic_energy": "O 93%", "motion": "stretches Te–O and W–O"}, {"frequency_cm-1": 870, "symmetry": "A (∥ b)", "relative_intensity": 13, "raman_active": true, "kinetic_energy": "O 97%", "motion": "stretches W–O and Te–O"}]}}, "ground_state": {"method": "r²SCAN", "program": "dft", "energy_above_hull_meV_per_atom": 123, "magnetic_order": "none"}, "notes_on_the_results": {"notes": ["No line or strength counts as a value, since the structure is unstable.", "The Born charges, as means over directions and each element's atoms, are 2.27 for Mg, 7.54 for W, 5.49 for Te and −2.19 for O. A line's dipole needn't follow from the mean Born charges, since their principal values run from 5.59 to 9.69 for W, from 3.74 to 7.70 for Te and from −5.70 to −0.74 for O.", "An imaginary frequency means that in r²SCAN the crystal would distort along that vibration. Moving the atoms along the vibration at 145i cm⁻¹ would lower the space group to P1.", "The remaining notes are on the crystal's structure and ground state.", "Another structure of this formula, one from the Materials Project in space group P2 too but with its atoms arranged differently, lies 11 meV per atom below the crystal."]}, "run_times": {"this_property": ["r²SCAN DFPT Γ-point phonons, permittivity and Born charges with their ground state (17 atoms, 72 k-points, further k-points of its own for the field's response): 89 s on 16 vCPUs (Intel Xeon)."]}}